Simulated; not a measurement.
{"formula": "SrFe3O(PO4)3", "space_group": "P2_1/m", "property": "Bader charges", "method": {"name": "r²SCAN+U (U = 2.5 eV on Fe), with Bader's analysis of the density", "program": "our DFT code", "known_error": "In our tests on over 100 crystals, our DFT code's and VASP's mean charges of an element differed by 0.01 e in the median, and by about 0.3 e at most, in perchlorates, where our DFT code's match a calculation with all the electrons."}, "notes": ["Sites are numbered by element in the order of the structure's list, and are given only where an element's atoms differ by 0.05 e or more.", "A Bader charge is not an oxidation state: in a salt it's usually smaller, and in an alloy it also counts how the atoms share the space.", "Our own script averages the atoms' charges, and gives any maximum of the density on a bond between two like atoms of a non-metal or metalloid to those atoms.", "The remaining notes are on the crystal's structure and ground state.", "In our tests on oxides, the gap in r²SCAN with a U missed measured ones by 0.5 eV on average, and was about as often too wide as too narrow.", "r²SCAN+U can choose the wrong magnetic order, or give one to a crystal that really has none."], "caution": "The crystal's structure or ground state is in some doubt; see the notes after the results.", "values": {"mean_charges_e": {"Sr": 1.7, "Fe": 2.01, "P": 3.89, "O": -1.49}, "charges_of_unlike_sites_e": {"O1": -1.47, "O2": -1.21, "O3": -1.5, "O4": -1.52, "O5": -1.51, "O6": -1.51, "O7": -1.51, "O8": -1.53, "O9": -1.52, "O10": -1.53}, "mean_basin_volumes_Å3": {"Sr": 16.9, "Fe": 8.2, "P": 2.8, "O": 15.2}}, "structure": {"cell": {"a": 7.594, "b": 6.377, "c": 10.347, "beta": 99.67}, "sites": [["Sr", "2e", 0.3326, 0.25, 0.7983], ["Fe", "2a", 0, 0, 0], ["Fe", "2e", 0.3474, 0.25, 0.1974], ["Fe", "2e", 0.7883, 0.25, 0.44], ["P", "2e", 0.2156, 0.25, 0.4807], ["P", "2e", 0.6857, 0.25, 0.1148], ["P", "2e", 0.7453, 0.25, 0.7626], ["O", "2e", 0.0236, 0.25, 0.4042], ["O", "2e", 0.1228, 0.25, 0.0904], ["O", "2e", 0.3475, 0.25, 0.3861], ["O", "2e", 0.494, 0.25, 0.0395], ["O", "2e", 0.6497, 0.25, 0.2584], ["O", "2e", 0.7973, 0.25, 0.6271], ["O", "2e", 0.9215, 0.25, 0.8662], ["O", "4f", 0.2097, 0.5527, 0.9097], ["O", "4f", 0.2467, 0.0594, 0.5745], ["O", "4f", 0.3686, 0.5613, 0.2119]], "relaxed_in": "r²SCAN+U (U = 2.5 eV on Fe)", "starting_structure": "a measured one from the Crystallography Open Database"}, "ground_state": {"method": "r²SCAN+U", "program": "our DFT code", "energy_above_hull_meV_per_atom": 0, "magnetic_order": "ferrimagnetic", "kind_of_order_is_decided_in_this_method": false}, "notes_on_the_results": {"notes": ["The remaining notes are on the crystal's structure and ground state.", "The magnetic order is undecided, since the lowest states are too close to rank with confidence."]}, "run_times": {"this_property": ["Our DFT code, r²SCAN+U single point with Bader charges (40 atoms, 96 k-points, spin-polarised): 1.8 min on 16 vCPUs (AMD EPYC)."]}}